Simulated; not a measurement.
{"formula": "ZnTaO3F", "space_group": "P-1", "property": "effective masses", "method": {"name": "r²SCAN without spin–orbit coupling or phonons, as the bare bands' conductivity masses, averaged over each edge's carriers at 300 K", "program": "The DFT code and BoltzTraP2 26.3.1", "known_error": "We have no test on bands as narrow as its holes', whose masses depend strongly on the functional, and whose real carriers often hop as small polarons, while in our tests the electrons' masses of 12 semiconductors were 8% off HSE06's."}, "notes": ["A carrier's mass is the harmonic mean over directions.", "The distance to the next band is the least at one k-point, among the states within 0.1 eV of the edge.", "Coordinates of k are in the reciprocal axes of the conventional cell.", "The remaining notes are on the crystal's structure and ground state.", "In a wide-gap oxide of Ti, V, Nb, Ta, Mo or W, the gap in r²SCAN is typically 0 to 15% below the measured edge of absorption, by our tests."], "values": {"electron_mass_mₑ": 2.1, "electron_masses_by_direction_mₑ": {"at 13° from a": 0.94, "at 17° from b": 3.6, "at 8° from the normal to the ab plane": 15}, "electron_density_of_states_mass_mₑ": 3.1, "effective_density_of_conduction_states_at_300_K_per_cm3": 1.4e+20, "conduction_bottom_at": "zone-boundary point k = (0, 0.5, 0.5)", "distance_to_the_next_conduction_band_eV": 0.17, "hole_mass_mₑ": 3.1, "hole_masses_by_direction_mₑ": {"at 16° from [1−11]": 2.4, "at 18° from [110]": 2.8, "at 14° from [1−1−1]": 5.0}, "hole_density_of_states_mass_mₑ": 4.5, "effective_density_of_valence_states_at_300_K_per_cm3": 2.4e+20, "valence_top_at": "near k = (0.51, 0.39, −0.1)", "distance_to_the_next_valence_band_eV": 0.1}, "structure": {"cell": {"a": 3.788, "b": 6.655, "c": 6.503, "alpha": 69.05, "beta": 88.51, "gamma": 87.3}, "sites": [["Zn", "2i", 0.1253, 0.3488, 0.2076], ["Ta", "2i", 0.2494, 0.1603, 0.7856], ["O", "2i", 0.212, 0.384, 0.9021], ["O", "2i", 0.2431, 0.3097, 0.4955], ["O", "2i", 0.2504, 0.9191, 0.1417], ["F", "2i", 0.2679, 0.8665, 0.739]], "relaxed_in": "r²SCAN", "starting_structure": "a calculated one from the Open Quantum Materials Database"}, "ground_state": {"method": "r²SCAN", "program": "dft", "energy_above_hull_meV_per_atom": 33, "magnetic_order": "none"}, "run_times": {"this_property": ["r²SCAN single point with band energies, 5 runs (12 atoms, 54 k-points): from 6 s (bands at 190 k-points) to 12 s (bands at 296 k-points) on 16 vCPUs (AMD EPYC), summing to 45 s.", "r²SCAN single point with band energies (12 atoms, 54 k-points, bands at 1 k-point): 8 s on 4 vCPUs (AMD EPYC).", "BoltzTraP2, band interpolation and Boltzmann transport (12 atoms, 7 bands, 711 irreducible k-points): 19 s on 4 vCPUs (AMD EPYC).", "Together these used 14 vCPU-minutes."]}}